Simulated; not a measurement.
{"formula": "FeNi2Au", "space_group": "Pmmm", "property": "magnetocrystalline anisotropy and orbital moments", "method": {"name": "r²SCAN with spin–orbit coupling, in the projected form, by second variation, summed by tetrahedra", "program": "dft", "known_error": "On 20 ferromagnetic metals in our tests, given their measured structures and orders, it had the measured easy direction for 16 and the anisotropy constant within a factor of two for 10, but another order can reverse its sign. r²SCAN has no unique form for spins that can tilt. On 60 random magnets with small cells, in the DFT code but with smearing, older PAW data and coarser k-meshes, the spin–orbit part in its multicollinear form, which we trust less, differed from the projected form's by a median of 21%, and had the other sign for 6. In the projected form, second variation came within 10% of self-consistent runs for 56 of the 58 of those that had both."}, "notes": ["The anisotropy field is 2K/M, the magnetic hardness is √(K/μ₀M²), and the bound on the energy product is for a coercivity as large as that field.", "With so heavy an element, second variation can be a third off a self-consistent result.", "The anisotropy is for 0 K, and includes the dipolar energy. We haven't tested the orbital moments against measurements.", "The remaining notes are on the crystal's structure and ground state.", "r²SCAN puts the magnetic metals Cr, Fe and Co too low in energy beside many of their compounds, so one that has been made can seem unstable, most of all where that element is among its competing phases.", "r²SCAN can give a metal moments that are too large, or that the real one lacks, and can choose the wrong order."], "structure": {"cell": {"a": 2.756, "b": 3.228, "c": 5.723}, "sites": [["Fe", "1a", 0, 0, 0], ["Ni", "2t", 0.5, 0.5, 0.2178], ["Au", "1c", 0, 0, 0.5]], "relaxed_in": "r²SCAN", "starting_structure": "a calculated one from the Alexandria database"}, "values": {"anisotropy_constant_MJ_per_m3": 0.57, "anisotropy_energy_meV_per_magnetic_atom": 0.061, "easy_axis": "c", "hard_axis": "a", "direction_is_clear_of_the_k_point_error": true, "anisotropy_field_T": 1.4, "magnetic_hardness_parameter": 0.82, "bound_on_the_energy_product_kJ_per_m3": 214, "spin_magnetisation_T": 1.04, "orbital_moments_μB": {"spins along c": {"Fe": 0.058, "Ni": 0.049}, "spins along b": {"Fe": 0.048, "Ni": 0.053}}}, "ground_state": {"method": "r²SCAN", "program": "dft", "energy_above_hull_meV_per_atom": 78, "magnetic_order": "ferromagnetic"}, "notes_on_the_results": {"notes": ["Spin–orbit coupling is added to the collinear state by second variation. In r²SCAN the spin moments within atomic spheres are Fe 3.19, Ni 0.78 μB. The magnetic atoms are taken to be those of Fe and Ni.", "The easiest direction is c. Spins along b cost 0.061 meV per magnetic atom more, and along a, the hardest, 0.094. The barrier between the first two is K = 0.57 MJ/m³, to within about 0.09 from the k-points and how they are summed.", "In meV per magnetic atom, the energy along b less that along c is made of +0.102 from spin–orbit coupling in second variation with smearing, −0.014 from removing the smearing and −0.027 from the dipolar fields between the atoms (without a sample's shape). Half the change in each element's spin–orbit energy is Fe +0.028, Ni +0.002, Au +0.073. That splits what two elements cause together equally between them, and would add up to the first part if second order were exact.", "Orbital moments are means over a site's atoms, projected on orthogonalised (Löwdin) atomic orbitals, in second variation, and positive where parallel to the atom's spin.", "The dipolar part is summed over the spin density of the run without spin–orbit coupling. It leaves out each atom's field on itself, taking an atom to be all the points that lie nearest to it.", "In its projected form, r²SCAN sees the spin density only along the direction that is being tested, so a tilt of the spins away from that direction has no exchange field.", "The finest k-mesh has 20,736 points. The directions' energies are summed on it by tetrahedra, which have no smearing but converge more slowly with the k-mesh. The density, the spin and orbital moments and the elements' shares have a Gaussian smearing of 0.1 eV. The PAW data and the cutoff, of 561 eV, are the defaults of the DFT code."]}, "run_times": {"this_property": ["r²SCAN single point (4 atoms, 768 k-points, spin-polarised): 27 s on 4 vCPUs (Intel Xeon).", "NumPy and SciPy, dipolar sum over the spin density: 2 s on 4 vCPUs (Intel Xeon).", "r²SCAN single point with force-theorem magnetic anisotropy, continued from the converged state, 2 runs (4 atoms, 768 k-points, spin-polarised): 3.2 min (6,144-point k-mesh for the non-self-consistent bands) and 6.0 min (20,736-point k-mesh for the non-self-consistent bands) on 4 vCPUs (Intel Xeon).", "Together these used 39 vCPU-minutes."]}}